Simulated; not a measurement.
{"formula": "ZnPO3F", "space_group": "P-1", "property": "spin–orbit splittings at the band edges", "method": {"name": "r²SCAN with spin–orbit coupling", "program": "dft", "known_error": "In our tests on 11 semiconductors with no atom heavier than tellurium, r²SCAN's split-off energies were typically 5% under the measured ones (in Carrier and Wei, arXiv:cond-mat/0403409), while its gaps are usually too narrow, and its spin splittings have had only one test against measurement (Sakano et al., arXiv:1205.3005)."}, "notes": ["The bands, and so the gap, were made self-consistent with spin–orbit coupling, with no atom moved.", "The crystal has an inversion, which with time reversal keeps every level twofold, so no band's spins are split.", "Coordinates of k are in the reciprocal axes of the conventional cell.", "The remaining notes are on the crystal's structure and ground state.", "The gap in r²SCAN is typically 20 to 30% too narrow, by our tests."], "values": {"r²SCAN_gap_without_the_coupling_eV": 4.84, "r²SCAN_gap_with_the_coupling_eV": 4.84, "valence_top_at": "zone-boundary point k = (0.5, 0.5, 0.5)", "conduction_bottom_at": "Γ", "valence_spin_splitting_meV": 0, "valence_spin_splitting_coefficient_α_eV_Å": 0, "conduction_spin_splitting_meV": 0, "conduction_spin_splitting_coefficient_α_eV_Å": 0}, "structure": {"cell": {"a": 6.357, "b": 9.397, "c": 9.881, "alpha": 64.63, "beta": 73.1, "gamma": 71.95}, "sites": [["Zn", "2i", 0.0013, 0.0922, 0.3241], ["Zn", "2i", 0.2598, 0.3645, 0.2083], ["Zn", "2i", 0.4211, 0.3631, 0.4836], ["P", "2i", 0.0747, 0.7028, 0.4701], ["P", "2i", 0.2634, 0.5508, 0.852], ["P", "2i", 0.433, 0.9898, 0.7459], ["O", "2i", 0.0573, 0.6648, 0.7855], ["O", "2i", 0.072, 0.8635, 0.4734], ["O", "2i", 0.1294, 0.3657, 0.429], ["O", "2i", 0.2584, 0.5339, 0.0101], ["O", "2i", 0.2652, 0.9259, 0.72], ["O", "2i", 0.2946, 0.5821, 0.5018], ["O", "2i", 0.331, 0.1252, 0.2564], ["O", "2i", 0.4483, 0.1611, 0.6497], ["O", "2i", 0.4813, 0.5927, 0.7421], ["F", "2i", 0.0618, 0.7372, 0.3044], ["F", "2i", 0.2595, 0.3841, 0.8562], ["F", "2i", 0.3592, 0.9806, 0.9135]], "relaxed_in": "r²SCAN", "starting_structure": "a guess, made by putting other elements into another crystal's structure, and relaxing or resizing it with learned potentials"}, "ground_state": {"method": "r²SCAN", "program": "dft", "energy_above_hull_meV_per_atom": 0, "magnetic_order": "none"}, "notes_on_the_results": {"notes": ["Without the coupling, neither edge is a threefold level that lies clear of the other bands, so no split-off energy is given."]}, "run_times": {"this_property": ["r²SCAN+SOC single point with band energies (36 atoms, 24 k-points, with a search for the band edges over many further k-points): 46 s on 16 vCPUs (AMD EPYC)."]}}